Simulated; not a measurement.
{"material": "amorphous Y₀.₆Si₀.₄O₁.₂₄N₀.₃₁ on 4H-SiC", "family": "amorphous insulators on GaN and silicon carbide", "design": {"channel": "4H-SiC", "host": "Y", "guest": "Si", "share": 0.4, "nitrogen": 0.2}, "what": "band alignment of amorphous Y₀.₆Si₀.₄O₁.₂₄N₀.₃₁ on 4H-SiC(0001)", "method": "The line-up is the mean of 10 stacks in r²SCAN, and the insulator's edges are the median of 6 vibrating cells in dielectric-dependent PBE0. All were quenched with the learned potential PET-MAD. The channel's edges are HSE06's, with spin–orbit coupling. The code is our DFT code, but for the channel's lattice and spin–orbit shift and the permittivity, which are VASP's. The interfaces are abrupt, with no interlayer. A stack has a gap if r²SCAN gives it over 0.3 eV at its one k-point. The others are averaged in, and the barriers are unsound if they are the majority. The optical permittivity is from r²SCAN in VASP.", "check_against_measurements": {"summary": "Barriers for holes were compared with 18 photoemission values from three groups, mostly of simple oxides on GaN. A change of insulator within one group's values was 0.63 eV off, against 1.03 eV for predicting no change, but among the metal oxides alone it was hardly better than predicting no change. Barriers for electrons failed the same check (1.6 eV off, no better than no change), and oxynitrides, the interface's own dipole and the other properties are unchecked.", "properties": {"barrier for holes": {"bar": "missed, with an error in a change of 0.63 eV, where 0.5 was allowed and predicting no change gives 1.03", "least_change_taken_as_resolved": "0.65 eV"}}, "failed": {"barrier for electrons": "an error in a change of 1.63 eV, against a bar of 0.50 and 1.60 for predicting no change"}}, "known_limit": "Against 12 measured cases on GaN and SiC, ten of this method's conduction edges were within about 0.8 eV, as often high as low. MgO's was about 3 eV too low, and that of an oxide of Al and Ti 1.5 eV too high. So a change in the barrier for electrons between insulators was no better than predicting none.", "caveats": ["By our own rule, a cell is partly crystallised if its cations' strongest Bragg peak is over half a perfect crystal's. Glassy ones have 0.15 to 0.4 of it, and some lie between.", "The hybrid's gaps of these glasses can miss those of real films by about 2 eV either way. Silica's is 9.9 eV against a measured 8.9 (Afanas'ev and Stesmans, 2000), and MgO's barriers on GaN are 2.3 eV for holes and 0.1 for electrons, against a measured 1.2 and 2.8 (Supardan and colleagues, 2019)."], "percent_of_stacks_with_a_gap": 100.0, "channel_gap_ev": 3.137, "values": {"electron_barrier_ev": 1.0, "hole_barrier_ev": 1.353, "insulator_gap_ev": 5.49, "density_g_cm3": 4.155, "optical_permittivity": 3.518}, "standard_errors_of_sampling": {"electron_barrier_ev": 0.159, "hole_barrier_ev": 0.142, "insulator_gap_ev": 0.133, "density_g_cm3": 0.034, "optical_permittivity": 0.022}, "partly_crystallised_but_counted_with_the_rest": {"stacks": "0 of 10", "cells_of_the_glass": "0 of 6"}, "definitions": "The barrier for holes is the channel's valence edge less the insulator's, and that for electrons is the insulator's conduction edge less the channel's. By our own rule, the glass's valence edge passes over one filled level for every 20 anions, which in oxides usually puts it 0.2 to 0.7 eV under the highest, and with nitrogen can put it further. Its conduction edge passes over up to as many empty levels that are spread over fewer than ten atoms.", "run_times": ["r²SCAN and HSE06 on the channel's crystal in our DFT code (8 atoms): 8 s on 16 vCPUs (Intel Xeon).", "melt, quench and vibrations of the glass with PET-MAD, 6 runs (107 atoms): 1,632 to 2,508 s each on 4 vCPUs (AMD EPYC).", "r²SCAN relaxation of the glass in our DFT code, 6 runs (107 atoms): 101 to 307 s each on 16 vCPUs (AMD EPYC, Intel Xeon).", "levels of the glass in our DFT code, once with HSE06 and twice with dielectric-dependent PBE0, 6 runs (107 atoms): 181 to 461 s each on 16 vCPUs (AMD EPYC, Intel Xeon).", "melt and quench of the insulator on the channel with PET-MAD, 10 runs (281 atoms): 1,162 to 1,492 s each on 16 vCPUs (AMD EPYC).", "r²SCAN relaxation of the stack in our DFT code, 10 runs (377 atoms): 168 to 832 s each on 16 vCPUs (AMD EPYC, Intel Xeon)."]}